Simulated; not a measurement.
{"formula": "Y3Ir", "space_group": "Pnma", "property": "Mössbauer parameters", "of": {"nucleus": "193Ir"}, "method": {"name": "r²SCAN", "program": "dft", "known_error": "These runs use's own PAW data, which differ from the ground state's."}, "notes": ["Spin–orbit coupling is left out, which can move the gradients at and beside Ir. In our tests it moved some heavy elements' by next to nothing, and Bi's in Bi₂Se₃ by over half."], "caution": "The crystal's structure or ground state is in some doubt; see the notes after the results.", "values": {"sites": {"Ir": {"isomer_shift_mm_per_s": 2.66, "quadrupole_splitting_mm_per_s": 3.56, "Vzz_1e21_V_per_m2": 22.4, "asymmetry": 0.42, "Vzz_axis": "at 15° to its shortest bond (to Y)"}}}, "structure": {"cell": {"a": 7.242, "b": 9.297, "c": 6.456}, "sites": [["Y", "4c", 0.0388, 0.25, 0.1312], ["Y", "8d", 0.173, 0.0644, 0.6775], ["Ir", "4c", 0.3848, 0.25, 0.9607]], "relaxed_in": "r²SCAN", "starting_structure": "a calculated one from the Materials Project"}, "ground_state": {"method": "r²SCAN", "program": "dft", "energy_above_hull_meV_per_atom": 2, "magnetic_order": null}, "notes_on_the_results": {"notes": ["The parameters are for atoms at rest. Velocities are for the γ ray of 73 keV. The splitting has the sign of eQVzz, for the ground level's tabulated quadrupole moment Q of +751 mb (Stone, IAEA, INDC(NDS)-0833, 2021).", "By Löwdin's projections in the DFT code, Ir's d orbitals hold 8.15 electrons, and dxy + dx²−y² − (dxz + dyz)/2 − dz² is 0.00, with z along the axis of Vzz. These counts move charge from anions to cations, so they compare only between sites with like neighbours, and to about 0.03 electron. A positive imbalance makes Vzz more positive, but uneven p orbitals, which aren't counted, often outweigh it.", "The isomer shift is against Ir metal, from the density at the nucleus by a straight line that is fitted to the measured shifts of 7 sites. So few sites make the known error itself unsure, and five of them are complex ions, which we calculated in salts of our own choice.", "The remaining notes are on the crystal's structure and ground state.", "Spin–orbit coupling takes the ground state's density of states at the Fermi level from 0.98 to 0.78 per eV per atom. So large a change may come from a sharp peak, and is then unreliable."]}, "run_times": {"this_property": ["r²SCAN single point with electric field gradients (16 atoms, 420 k-points): 2.9 min on 4 vCPUs (Intel Xeon).", "r²SCAN single point with electric field gradients on a coarser k-mesh as a check (16 atoms, 200 k-points): 50 s on 4 vCPUs (Intel Xeon).", "r²SCAN single point (16 atoms, 200 k-points): 17 s on 16 vCPUs (AMD EPYC).", "Together these used 19 vCPU-minutes."]}}